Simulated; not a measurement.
{"material": "amorphous La₀.₈Ta₀.₂O₁.₇ on Si", "family": "amorphous insulators on silicon, germanium and other cubic channels", "design": {"channel": "Si", "host": "La", "guest": "Ta", "share": 0.2, "nitrogen": 0}, "what": "one cell of amorphous La₀.₈Ta₀.₂O₁.₇", "formula": "La27Ta7O58", "method": "Quenched from the melt with the learned potential PET-MAD, which also gave the vibrations, and relaxed with its cell in r²SCAN (our DFT code). The gap with vibrations is from one snapshot, so its difference from the gap at rest is noisy. A gap is at Γ. It passes over one filled level for every 20 anions, and up to as many empty ones that are spread over fewer than ten atoms. The optical permittivity is from r²SCAN in VASP.", "check_against_measurements": {"summary": "This method failed its check, against internal photoemission from one group on 12 channels and photoemission from seven groups on silicon. Between channels, a change in the insulator's conduction edge over the channel's valence edge was 0.68 eV off (root mean square), where 0.5 was allowed and predicting no change gives 0.70. A change of insulator was 0.69 eV off for electrons, against 0.64, and 0.87 for holes, against 0.92. Without silica, both were about twice as far off as predicting no change. Against internal photoemission, the conduction edges of insulators other than silica lay 0.5 eV too low on silicon, on average, and 0.5 eV too high on germanium. Barriers for holes were 0.7 eV too high on average, and Al₂O₃'s and HfO₂'s on silicon 0.9 to 2.3 eV too high. Nine of the alloy channels weren't compared, SiGe among them. The channel's gap, which the barrier for electrons subtracts, is unchecked, as are the density, the permittivity and the bonds.", "properties": {}}, "caveats": ["By our own rule, a cell is partly crystallised if its cations' strongest Bragg peak is over half a perfect crystal's. Glassy ones have 0.15 to 0.4 of it, and some lie between.", "The hybrid's gaps of these glasses can miss those of real films by about 2 eV either way. Silica's is 9.9 eV against a measured 8.9 (Afanas'ev and Stesmans, 2000)."], "quench_ps": 14.1, "partly_crystallised": false, "density_g_cm3": 6.562, "optical_permittivity_zz": 4.125, "gap_ev": {"r2scan": 3.855, "hse06": 4.873, "dielectric_dependent_pbe0": 5.555, "dielectric_dependent_pbe0_with_vibrations": 5.202}, "cations": {"La": {"anions_around": 6.926, "median_bond_angstrom": 2.489}, "Ta": {"anions_around": 5.714, "median_bond_angstrom": 1.962}}, "largest_force_left_ev_angstrom": 0.202, "structure_from_learned_potential": {"lattice_angstrom": [[11.418, 0.0, 0.0], [0.0, 11.418, 0.0], [0.0, 0.0, 11.418]], "sites_fractional": [["La", 0.5502, 0.1778, 0.5258], ["O", 0.4152, 0.8181, 0.6529], ["Ta", 0.781, 0.9469, 0.8026], ["La", 0.3015, 0.1689, 0.0265], ["O", 0.1035, 0.1525, 0.9379], ["La", 0.0577, 0.9476, 0.2722], ["Ta", 0.5267, 0.6776, 0.0095], ["La", 0.795, 0.457, 0.0111], ["O", 0.6454, 0.3101, 0.6457], ["La", 0.5432, 0.9592, 0.2331], ["O", 0.4412, 0.535, 0.9489], ["O", 0.9785, 0.1407, 0.2782], ["La", 0.511, 0.3884, 0.7871], ["O", 0.663, 0.741, 0.4729], ["O", 0.6888, 0.6608, 0.0007], ["O", 0.4923, 0.7328, 0.851], ["O", 0.6466, 0.3096, 0.3994], ["La", 0.3151, 0.6618, 0.2679], ["O", 0.6726, 0.3353, 0.8941], ["O", 0.1761, 0.2874, 0.4412], ["La", 0.7789, 0.4163, 0.5205], ["O", 0.9082, 0.0122, 0.702], ["La", 0.0816, 0.378, 0.2584], ["O", 0.0014, 0.9666, 0.0714], ["O", 0.4738, 0.0953, 0.1044], ["Ta", 0.3245, 0.1733, 0.7397], ["Ta", 0.0864, 0.7531, 0.5151], ["O", 0.1997, 0.6381, 0.5684], ["La", 0.0256, 0.1751, 0.5374], ["La", 0.2822, 0.6839, 0.7618], ["O", 0.4076, 0.0608, 0.3763], ["La", 0.5723, 0.6778, 0.65], ["O", 0.5097, 0.6052, 0.1749], ["La", 0.5387, 0.3987, 0.2504], ["O", 0.1979, 0.5248, 0.8702], ["O", 0.1553, 0.7823, 0.8882], ["Ta", 0.2808, 0.1747, 0.3662], ["La", 0.9516, 0.1584, 0.0587], ["O", 0.8226, 0.082, 0.9086], ["La", 0.6335, 0.16, 0.0035], ["O", 0.9647, 0.8669, 0.438], ["O", 0.7412, 0.814, 0.6965], ["O", 0.6517, 0.0333, 0.4001], ["O", 0.7009, 0.3046, 0.1443], ["O", 0.1565, 0.3656, 0.05], ["O", 0.1241, 0.8498, 0.6384], ["O", 0.4201, 0.5421, 0.6717], ["O", 0.183, 0.7955, 0.3802], ["O", 0.1837, 0.0525, 0.4376], ["O", 0.4644, 0.5685, 0.4003], ["La", 0.8821, 0.6632, 0.7365], ["La", 0.8889, 0.6205, 0.3109], ["O", 0.4753, 0.1694, 0.8409], ["La", 0.4803, 0.9444, 0.8116], ["O", 0.2173, 0.1745, 0.2188], ["O", 0.9476, 0.3299, 0.6604], ["O", 0.2068, 0.5133, 0.3373], ["O", 0.401, 0.2951, 0.3831], ["O", 0.9525, 0.5149, 0.1513], ["O", 0.963, 0.7617, 0.1859], ["O", 0.458, 0.7994, 0.3465], ["La", 0.0606, 0.6567, 0.0181], ["O", 0.3011, 0.314, 0.8634], ["O", 0.6859, 0.7796, 0.2385], ["O", 0.6963, 0.5459, 0.3292], ["O", 0.8914, 0.8358, 0.8772], ["O", 0.6588, 0.9288, 0.9195], ["O", 0.2472, 0.5887, 0.092], ["O", 0.3921, 0.3541, 0.0924], ["O", 0.7362, 0.0382, 0.1516], ["O", 0.1629, 0.1814, 0.7004], ["La", 0.3359, 0.9096, 0.4978], ["La", 0.0843, 0.9664, 0.8432], ["O", 0.7298, 0.5512, 0.6797], ["O", 0.6688, 0.0354, 0.6994], ["O", 0.3884, 0.2917, 0.6361], ["La", 0.7787, 0.1825, 0.3067], ["O", 0.3943, 0.0608, 0.6349], ["La", 0.808, 0.859, 0.0761], ["La", 0.7808, 0.9398, 0.5208], ["Ta", 0.5926, 0.681, 0.3365], ["La", 0.3127, 0.4554, 0.5102], ["O", 0.9091, 0.3115, 0.927], ["O", 0.4734, 0.8167, 0.0746], ["O", 0.2919, 0.0332, 0.8481], ["O", 0.9385, 0.5584, 0.8936], ["La", 0.7982, 0.2279, 0.7541], ["O", 0.9208, 0.4101, 0.3768], ["O", 0.8287, 0.1576, 0.512], ["Ta", 0.291, 0.4557, 0.0011], ["La", 0.08, 0.3478, 0.8313], ["O", 0.9567, 0.6496, 0.5323]]}, "structure_after_r2scan": {"lattice_angstrom": [[11.586, 0.113, -0.353], [0.113, 11.178, -0.232], [-0.353, -0.232, 11.634]], "sites_fractional": [["La", 0.566, 0.1795, 0.5294], ["O", 0.4127, 0.8243, 0.7004], ["Ta", 0.7935, 0.9541, 0.7649], ["La", 0.2858, 0.1663, 0.0359], ["O", 0.1021, 0.1229, 0.9358], ["La", 0.0632, 0.967, 0.3052], ["Ta", 0.5167, 0.6749, 0.0231], ["La", 0.818, 0.4822, 0.0026], ["O", 0.6518, 0.3301, 0.6519], ["La", 0.5517, 0.9725, 0.2352], ["O", 0.4207, 0.5391, 0.9456], ["O", 0.984, 0.169, 0.2151], ["La", 0.5169, 0.4049, 0.7982], ["O", 0.5751, 0.7723, 0.509], ["O", 0.6413, 0.6275, 0.9383], ["O", 0.4067, 0.773, 0.9398], ["O", 0.6636, 0.3086, 0.4123], ["La", 0.2904, 0.6706, 0.2738], ["O", 0.6782, 0.3511, 0.9069], ["O", 0.1877, 0.3046, 0.4392], ["La", 0.7887, 0.4372, 0.5302], ["O", 0.9233, 0.0527, 0.7214], ["La", 0.0657, 0.3612, 0.2586], ["O", 0.0209, 0.9078, 0.1132], ["O", 0.4663, 0.0683, 0.0701], ["Ta", 0.3344, 0.1847, 0.745], ["Ta", 0.0875, 0.7019, 0.4837], ["O", 0.1959, 0.62, 0.5932], ["La", 0.0342, 0.2046, 0.5388], ["La", 0.2965, 0.6692, 0.7844], ["O", 0.4222, 0.0606, 0.3942], ["La", 0.6097, 0.7012, 0.6985], ["O", 0.516, 0.6179, 0.1783], ["La", 0.5382, 0.4051, 0.2713], ["O", 0.1948, 0.5115, 0.8706], ["O", 0.1334, 0.7782, 0.8482], ["Ta", 0.293, 0.1758, 0.3833], ["La", 0.9452, 0.1011, 0.0308], ["O", 0.7651, 0.0706, 0.8994], ["La", 0.6224, 0.1863, 0.015], ["O", 0.9696, 0.7938, 0.3689], ["O", 0.7975, 0.8206, 0.6527], ["O", 0.6705, 0.0518, 0.3937], ["O", 0.6749, 0.3103, 0.1657], ["O", 0.1585, 0.3618, 0.0569], ["O", 0.0596, 0.8182, 0.6056], ["O", 0.4497, 0.5607, 0.6787], ["O", 0.2033, 0.8067, 0.4064], ["O", 0.2004, 0.0645, 0.4574], ["O", 0.4369, 0.5787, 0.3897], ["La", 0.9397, 0.6736, 0.7188], ["La", 0.8569, 0.6354, 0.2898], ["O", 0.4902, 0.183, 0.8361], ["La", 0.475, 0.9523, 0.8575], ["O", 0.233, 0.156, 0.2349], ["O", 0.9357, 0.3319, 0.6716], ["O", 0.1448, 0.5745, 0.3613], ["O", 0.4114, 0.3013, 0.3994], ["O", 0.9142, 0.4671, 0.1884], ["O", 0.8624, 0.6901, 0.0992], ["O", 0.4429, 0.8116, 0.3147], ["La", 0.0537, 0.7147, 0.009], ["O", 0.3002, 0.3053, 0.8818], ["O", 0.6903, 0.7936, 0.3093], ["O", 0.6778, 0.5625, 0.3711], ["O", 0.9074, 0.8637, 0.8679], ["O", 0.6637, 0.8657, 0.8326], ["O", 0.2322, 0.6013, 0.0917], ["O", 0.3917, 0.3637, 0.1057], ["O", 0.7319, 0.0396, 0.1411], ["O", 0.1692, 0.1874, 0.7027], ["La", 0.3661, 0.9014, 0.5159], ["La", 0.1063, 0.9712, 0.7825], ["O", 0.7637, 0.5768, 0.6835], ["O", 0.7002, 0.0498, 0.6554], ["O", 0.3808, 0.3132, 0.6519], ["La", 0.7953, 0.1925, 0.3011], ["O", 0.4021, 0.0699, 0.6401], ["La", 0.7687, 0.8551, 0.0307], ["La", 0.7978, 0.9141, 0.4733], ["Ta", 0.569, 0.6982, 0.3629], ["La", 0.3246, 0.4673, 0.5221], ["O", 0.9125, 0.297, 0.9408], ["O", 0.5827, 0.8254, 0.0785], ["O", 0.2967, 0.0473, 0.8472], ["O", 0.9531, 0.5691, 0.8926], ["La", 0.7905, 0.2403, 0.7694], ["O", 0.9258, 0.3282, 0.4127], ["O", 0.9266, 0.0542, 0.426], ["Ta", 0.2826, 0.4583, 0.0088], ["La", 0.0754, 0.3373, 0.8464], ["O", 0.9499, 0.6102, 0.5072]]}, "run_times": ["r²SCAN and HSE06 on the channel's crystal in our DFT code (8 atoms): 26 s on 16 vCPUs (Intel Xeon).", "melt, quench and vibrations of the glass with PET-MAD, 6 runs (92 atoms): 777 to 932 s each on 4 vCPUs (Intel Xeon).", "r²SCAN relaxation of the glass in our DFT code, 6 runs (92 atoms): 192 to 1,017 s each on 16 vCPUs (AMD EPYC, Intel Xeon).", "levels of the glass in our DFT code, once with HSE06 and twice with dielectric-dependent PBE0, 6 runs (92 atoms): 218 to 322 s each on 16 vCPUs (AMD EPYC).", "melt and quench of the insulator on the channel with PET-MAD, 10 runs (212 atoms): 1,022 to 1,381 s each on 16 vCPUs (AMD EPYC).", "r²SCAN relaxation of the stack in our DFT code, 10 runs (212 atoms): 130 to 277 s each on 16 vCPUs (AMD EPYC, Intel Xeon)."]}